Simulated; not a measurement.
{"formula": "SrSn3", "space_group": "R-3m", "property": "surface energy and work function", "of": {"face": "(0 0 0 1)", "termination": "Sr, with 3 Sn at 0.67 Å beneath it as cut"}, "method": {"name": "r²SCAN on a slab", "program": "dft", "known_error": "In our r²SCAN tests, work functions were 0.2 eV too low on average and up to 0.7 (37 faces of 16 crystals), and five elements' mean surface energies within 21% of measurement; compounds' are untested."}, "notes": ["The surface stress is rough: in our test on one face of a metal, it went from 0.8 to 1.9 N/m with the mesh and the thickness.", "The cut breaks 14.5 Sr–Sn (3.47 Å) bonds per nm², for the two new faces together.", "The slab is bare and stoichiometric. A learned potential (PET-OMat) chose its cut and starting positions, from which r²SCAN relaxed it. A reconstruction may have been missed, and no other thickness was tried.", "The values leave out spin–orbit coupling.", "The remaining notes are on the crystal's structure and ground state.", "r²SCAN puts grey tin, the reference for Sn, about 0.1 eV per atom too far below white tin, the metal (against the real difference in Mehl et al., arXiv:2010.07168). So a metal's formation energy can be about 0.1 eV too high for each Sn atom, as our fit to measured intermetallics also finds, with a wide scatter. That changes its energy above the hull only where elemental Sn is a competing phase."], "values": {"surface_energy_J_per_m2": 0.45, "work_function_eV": 3.48, "tensile_surface_stress_averaged_over_directions_N_per_m": 0.5, "outer_atoms_move_out_from_slab_middle_A": {"Sr": -0.53}}, "structure": {"cell": {"a": 6.918, "c": 34.377}, "sites": [["Sr", "6c", 0, 0, 0.138], ["Sr", "6c", 0, 0, 0.2969], ["Sn", "18h", 0.1451, 0.8549, 0.4519], ["Sn", "18h", 0.1556, 0.8444, 0.0464]], "relaxed_in": "r²SCAN", "starting_structure": "a calculated one from the Materials Project", "slab": {"atoms": 16, "thickness_A": 11.5, "surface_cell": {"a": 6.92, "b": 6.92, "gamma": 120.0}}}, "ground_state": {"method": "r²SCAN", "program": "dft", "energy_above_hull_meV_per_atom": 63, "magnetic_order": "none"}, "notes_on_the_results": {"notes": ["Another cut of this face gives 0.34 J/m²."]}, "run_times": {"this_property": ["The learned potential PET-OMat, first guess at the structure, which DFT may not use (16 atoms): 11 s on 4 vCPUs (AMD EPYC).", "The learned potential PET-OMat, screening and relaxations of candidate slabs, 3 runs (at most 112 atoms): from 66 s (1 face) to 5.3 min (14 faces) on 16 vCPUs (Intel Xeon), summing to 7.9 min.", "r²SCAN relaxation in a fixed cell, 5 runs (cell with vacuum): from 16 s (16 atoms, 36 k-points, 4 steps) to 3.6 min (32 atoms, 18 k-points, 20 steps) on 16 vCPUs (AMD EPYC), summing to 6.6 min.", "r²SCAN single point, 2 runs (16 atoms, 64 k-points, cell with vacuum): 28 to 29 s each on 4 vCPUs (AMD EPYC).", "r²SCAN single point, 5 runs: from 43 s (16 atoms, 440 k-points) to 73 s (16 atoms, 480 k-points) on 16 vCPUs (AMD EPYC), summing to 4.8 min.", "r²SCAN single point (16 atoms, 384 k-points): 2.1 min on 4 vCPUs (Intel Xeon 6975P-C).", "Together these used 5.3 vCPU-hours.", "These runs were for 5 cuts of its faces together."]}}